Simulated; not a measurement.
{"material": "amorphous W₇₁Zr₂₉", "nominal_atomic_percent": {"W": 71.0, "Zr": 29.0}, "how_its_cells_were_made": "The learned potential PET-MAD-S 1.6 cooled 6 melts of about 100 atoms (starting temperature 2900 to 3200 K) at 23 to 25 K/ps, with its pressure corrected to DFT's, to 45% of their starting temperature, and then to 300 K in a few ps. VASP, in r²SCAN at one k-point, without spin, then relaxed each glass's atoms and volume at 0 K. So fast a quench leaves more disorder than a real glass has, and the composition may really crystallise or unmix.", "cell": "Number 4 of 6. One cell's values scatter about the glass's.", "atoms_in_the_cell": {"W": 71, "Zr": 29}, "structure": {"method": "A learned potential's quench, relaxed in r²SCAN by VASP.", "cubic_cell_side_angstrom": 12.224, "positions_angstrom": {"W": [[3.99, 4.02, 8.66], [10.81, 1.94, 4.87], [2.52, 6.15, 4.53], [11.37, 0.09, 2.12], [4.02, 5.06, 11.2], [2.02, 3.83, 0.51], [8.8, 4.5, 8.1], [9.8, 8.58, 5.7], [11.61, 2.86, 0.65], [7.87, 8.16, 10.93], [12.08, 10.28, 0.66], [7.99, 10.7, 8.98], [5.19, 5.07, 4.29], [6.54, 5.7, 12.11], [10.33, 3.38, 10.43], [2.14, 8.1, 6.55], [8.93, 7.64, 8.23], [4.63, 7.79, 4.26], [8.83, 5.72, 10.54], [9.31, 10.79, 11.04], [8.33, 12.07, 1.52], [11.49, 7.45, 1.57], [0.01, 0.08, 7.66], [6.35, 8.62, 8.82], [2.09, 2.24, 8.18], [8.75, 2.69, 6.19], [6.74, 7.94, 1.31], [1.15, 0.66, 0.11], [9.38, 7.54, 3.38], [0.95, 5.42, 2.25], [2.92, 3.66, 3.22], [5.18, 2.22, 4.14], [2.89, 2.23, 10.92], [3.37, 3.7, 5.87], [9.53, 1.87, 2.63], [11.62, 7.67, 7.4], [5.46, 3.9, 1.84], [3.07, 0.64, 4.07], [7.08, 0.92, 7.58], [4.67, 8.71, 6.74], [0.81, 9.74, 8.59], [9.93, 12.03, 6.49], [4.5, 1.37, 6.71], [0.47, 4.24, 4.66], [1.45, 1.94, 5.65], [11.83, 11.3, 10.36], [3.33, 9.25, 9.02], [10.35, 10.08, 8.27], [1.04, 7.25, 9.37], [0.15, 1.67, 10.1], [12.18, 9.85, 5.96], [11.86, 9.59, 3.28], [7.23, 3.45, 9.81], [0.36, 12.01, 4.59], [0.81, 2.08, 2.77], [7.65, 3.49, 3.78], [7.23, 5.89, 2.77], [11.02, 5.63, 8.92], [5.16, 12.01, 2.61], [12.17, 7.06, 4.47], [4.4, 6.06, 6.61], [1.89, 11.39, 2.2], [10.34, 0.75, 12.0], [2.37, 9.79, 4.51], [3.54, 1.75, 1.56], [5.03, 1.74, 9.25], [6.6, 1.62, 1.7], [9.07, 6.61, 0.78], [11.26, 5.39, 11.99], [5.4, 2.89, 11.69], [3.47, 6.64, 9.0]], "Zr": [[6.28, 5.97, 9.04], [11.5, 2.98, 7.56], [7.31, 6.76, 5.83], [7.53, 0.68, 4.64], [4.79, 7.94, 11.31], [5.29, 11.24, 8.72], [6.55, 10.37, 12.09], [1.29, 5.32, 7.11], [1.13, 4.36, 10.05], [2.58, 11.35, 6.68], [10.4, 4.73, 2.83], [9.63, 0.95, 9.01], [5.12, 11.14, 5.26], [7.54, 10.04, 6.48], [10.23, 5.43, 5.91], [4.31, 9.53, 1.89], [10.93, 8.2, 10.74], [1.71, 6.78, 12.04], [7.02, 9.56, 3.47], [7.43, 0.91, 10.99], [8.42, 3.6, 0.57], [4.07, 6.26, 1.77], [9.38, 9.51, 1.24], [2.38, 12.05, 9.54], [2.02, 9.76, 11.49], [6.29, 3.66, 6.73], [4.22, 12.06, 11.93], [1.88, 8.26, 2.38], [9.67, 10.99, 4.0]]}}, "density": {"method": "The volume that VASP's r²SCAN gave after the learned potential's quench.", "known_error": "Against 31 measured amorphous metals it was 3% high on average, and its root-mean-square error in a change was 9%.", "g_per_cm3": 14.3}, "resistivity": {"method": "Calculated by the Kubo–Greenwood formula, in r²SCAN without spin, by our plane-wave PAW DFT code, at 500 eV on a shifted 3×3×3 mesh. The formula's delta function is broadened to a half-width of 0.1 eV at 1/e of its height. The conductivity is averaged over the axes. The structure is VASP's relaxed one, with no thermal motion, so the temperature enters only by the Fermi function. Spin–orbit coupling, localisation beyond the cell, and a real sample's impurities, voids and surfaces are left out.", "known_error": "It narrowly missed our bar on 93 measured amorphous metals with under 40% of Mn, Fe and Co. It was about 10% low on average, and the root-mean-square error of the logarithm was 26% (32% among films), against 53% for one constant. By a split made afterwards, the 71 that are based on transition metals give 21% against 28%, with 83% of clearly different pairs in the right order, where our bar is 85%. All ten that measure over 300 µΩ cm came out at 0.4 to 0.7 of that. Only one of the 93 held nitrogen, and none was a boride or phosphide of an early transition metal.", "at_300_k_microohm_cm": 168.0, "at_other_broadenings_microohm_cm": {"0.05 eV": 168.0, "0.2 eV": 152.0, "0.4 eV": 140.0}, "notes_on_the_results": {"cautions": ["Among the checked alloys that were calculated at 100 to 200 µΩ cm, one constant did as well as this method (22%), so a small difference from another such alloy may not be real."]}}, "density_of_states": {"method": "Our sums over the same levels, in r²SCAN without spin, by our plane-wave PAW DFT code, each broadened by exp(−x²/s²) with s = 0.15 eV, and counting both spins.", "known_error": "It wasn't checked against measurements. A measured Sommerfeld coefficient is larger than the bare one, by the electrons' coupling to vibrations and spins.", "at_the_fermi_level_per_ev_and_atom": 0.76}, "run_times": ["r²SCAN ground state and Kubo–Greenwood sums in our DFT code (100 atoms): 314 s on 16 vCPUs (AMD EPYC)."]}